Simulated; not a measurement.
{"subject": "A step of wet etching: the Si–Si bond of SiH₃–SiH₃, attacked in water by OH⁻, with no further water molecules", "context": "The cluster is a free molecule that stands for one site of silicon, with no lattice to hold it. The etchant is met in TMAH, KOH and ammonia baths. Clusters and etchants are crossed systematically, so this needn't be a workable etch, and one step's rate isn't a film's etch rate.", "cluster_smiles": "[SiH3:1][SiH3:2]", "etchant_smiles": "[OH-:3]", "numbered_atoms": "1 is the centre, 2 leaves it, and 3 or an atom like it attacks. Protons on N, O, S and halogens are free to move, so the names are of the starting forms.", "total_charge": -1, "method": {"search": "A learned potential (OrbMol-v2), with a correction for the solvent that we fitted to DFT, searched at random for the complexes, intermediates and saddles, with protons passing directly or by way of the other molecules. It kept only paths on which the named etchant breaks the named bond, though a water may bind the centre too, and which leave the cluster's other bonds whole. So an attack by another of the molecules, on another bond or on a capping group may be faster. Most of that search ran on a quicker network that we taught to copy the potential, which then refined the lowest. All structures are closed shells, so no path by way of radicals, or of the solid's own electrons and holes, was searched.", "structures_and_vibrations": "B3LYP-D4 in PySCF, in a C-PCM continuum of water with SMD's radii (but at least 2 Å for metals), then converged the lowest candidates, followed each saddle downhill to both its ends by relaxations in short steps, and gave the vibrations, by differences of its forces. Its basis is def2-SVP on H to F, and def2-TZVP on heavier atoms without the main groups' f functions, with diffuse functions on N, chalcogens and halogens. Every structure, vibration and energy here is from DFT or beyond. ", "energies": "Final energies are single points by PySCF, in the def2-TZVPD basis with density fitting, in SMD's continuum of water at 25 °C, with SMD18's radii for Br and I and at least 2 Å for each metal. Elements past Kr have def2's scalar-relativistic core potentials, and there is no other relativity, no spin–orbit coupling and no counterpoise correction. The second continuum is C-PCM, with 1.2 times the van der Waals radii (1.32 Å for H, and at least 2.4 Å for metals) and no surface tensions. The values in a vacuum are on the same structures. There most ions with two or more negative charges don't bind their last electrons, which only the basis holds in. CCSD(T) is a composite estimate of its basis limit in a vacuum, with ωB97M-V's solvation energy added: Hartree–Fock in quadruple zeta, MP2's correlation extrapolated from triple and quadruple zeta (both by PySCF), and Psi4's DLPNO-CCSD(T) less its local MP2 in triple zeta, with its normal cut-offs, but for a tight one on pairs and looser ones on triples. The bases are jun-cc-pV(n+d)Z for H, B to F and Al to Cl, cc-pwCVnZ for the d block, and aug-cc-pwCVnZ less its highest diffuse shell for the heavier p block, with core potentials from Cu on. The d block's outer cores and the heavier p block's d shells are correlated, and other cores are frozen. On 14 small reactions of ours, the local approximation was 0.014 eV (0.6% of their mean size) from canonical CCSD(T) on average, and at most 0.04 eV (3%), and bound every complex a little too weakly.", "charges_and_bond_orders": "Charges, Wiberg's bond orders (both in intrinsic atomic orbitals) and frontier levels are ωB97M-V's in SMD. Atoms are numbered by their lines in that point's own structure, and angles are in degrees.", "free_energies": "A free energy adds to each method's energy the zero-point and thermal terms of a rigid rotor and harmonic oscillator, with Grimme's free-rotor entropy for soft modes, at 1 mol/L. Each state is the lowest arrangement that was found for it, with no symmetry number or entropy of conformers, so values are for one bond. Changes of conformer and of hydrogen bonds, the moves of protons away from an intermediate's centre or within the reactants' and products' complexes, and a metal's uptake of water are all taken to be fast.", "barriers_and_rates": "The barrier is the largest rise in free energy along the path, from the separate reactants, their complex, or any intermediate that is reached before that rise's top. B3LYP-D4, with estimated thermal terms, judges which minima off the path are so reached. But where such a minimum seemed deep enough to raise the barrier, and its way in lay within about 30 kJ/mol of that top, ωB97M-V at 25 °C settles it for all methods. Every method's barrier is along the path that is lowest by ωB97M-V, which needn't be its own lowest. Rates are Eyring's, with no tunnelling or recrossing. The continuum is that of pure water at 25 °C at every temperature, which is a rough stand-in for a hot or concentrated bath, and its own entropy is counted in the energy. Bringing molecules together costs a gas's entropy here, so a barrier from the separate reactants probably grows too fast with temperature, by roughly 15 kJ/mol in 100 K, and these rates give no reliable activation energy."}, "known_errors": "These calculations missed their check against measurements, in every method. On 31 measured rates of molecules in water, ωB97M-V's barriers are 13 kJ/mol (17%) off on average, which is over a hundredfold in rate. It orders 49 of 53 clearly different pairs of molecules' rates rightly, but its differences are about as far off as the measured ones are large. Against 19 etch rates of Si, Ge and their compounds, each taken as one site's barrier, it's 27 kJ/mol (30%) off, and orders only 16 of 21 clear pairs rightly, so it doesn't predict selectivities. Its 22 activation energies are 30 kJ/mol (51%) too low on average. No molecule tested an oxidation, fluoride's attack on Si, or any bond of Si or Ge but Si–O, and nothing tested HfO₂, ZrO₂, a low-k film or any III–V compound but AlN. For Si–Si and Si–H bonds, ωB97M-V's barriers are 4 kJ/mol (5%) off on average against five etch rates of silicon, in baths with no oxidant. The continuum alone hydrates a small ion too weakly, so with few waters the separate reactants lie too high, by tens of kJ/mol where there are none, and the levels above them are too low. The barrier can still be much higher, with so little water to carry a proton or hydrate the group that leaves. Water's own path also runs in such a bath, so a barrier above water's doesn't mean that this etchant slows the step. In our own tests, three new searches in place of the one, with an earlier and less thorough way of following them up, moved 102 barriers by 4 kJ/mol (6%) on average, 13 of them by over 10, and by at most 26. Converging and vibrating the structures again in a triple-zeta basis on every atom moved 21 smaller cases' barriers by 1.2 kJ/mol (1.4%) on average, and by at most 4. The forces leave out the grid's response. Adding it, on a finer grid, moved 34 structures' free energies by 0.3 kJ/mol on average (0.4% of a typical barrier), and by at most 3.", "separate_reactants": {"about": "The zero of every level is the cluster alone at 1 mol/L, and the etchant together with its waters at 1 mol/L, each in the continuum.", "cluster": {"centre": "Si1", "centre's_charge": 0.39, "centre's_neighbours": [{"atoms": "Si1–Si2", "group": "SiH₃, which leaves", "length_ang": 2.348, "bond_order": 1.01, "charge": 0.39}, {"atoms": "Si1–H3", "group": "H", "length_ang": 1.487, "bond_order": 0.96, "charge": -0.13, "angle_from_the_leaving_atom": 110}, {"atoms": "Si1–H4", "group": "H", "length_ang": 1.487, "bond_order": 0.96, "charge": -0.13, "angle_from_the_leaving_atom": 110}, {"atoms": "Si1–H5", "group": "H", "length_ang": 1.487, "bond_order": 0.96, "charge": -0.13, "angle_from_the_leaving_atom": 110}], "highest_filled_eV": -10.248, "lowest_empty_eV": 1.155}, "etchant_with_its_waters": {"molecules": "OH⁻", "highest_filled_eV": -9.125}}, "mechanism": "associative: the centre takes a new group, and the bond breaks afterwards", "lowest_path_found": [{"point": "the reactants' complex", "molecules": "Si₂H₆ + OH⁻", "free_energy_at_25_C_kJ_per_mol": {"ωB97M-V": 14.7, "PBE0-D3(BJ)": 14.9, "r²SCAN-D4": 13.2, "LC-ωPBE-D3(BJ)": 16.0, "CCSD(T)": 14.7, "ωB97M-V in C-PCM": 17.5}, "energy_without_thermal_terms_by_ωB97M-V_kJ_per_mol": -7.0, "centre": "Si1", "centre's_charge": 0.39, "centre's_neighbours": [{"atoms": "Si1–Si2", "group": "SiH₃, which leaves", "length_ang": 2.346, "bond_order": 1.01, "charge": 0.39}, {"atoms": "Si1–H4", "group": "H", "length_ang": 1.488, "bond_order": 0.96, "charge": -0.13, "angle_from_the_leaving_atom": 110}, {"atoms": "Si1–H5", "group": "H", "length_ang": 1.486, "bond_order": 0.96, "charge": -0.13, "angle_from_the_leaving_atom": 111}, {"atoms": "Si1–H6", "group": "H", "length_ang": 1.486, "bond_order": 0.96, "charge": -0.13, "angle_from_the_leaving_atom": 111}], "imaginary_modes_counted_as_real_per_cm": ["66i"]}, {"point": "saddle 1", "what": "Between the two ends of its descents, Si1–O3 forms.", "unstable_mode_per_cm": "22i", "that_mode_mostly_changes": ["Si1–O3"], "free_energy_at_25_C_kJ_per_mol": {"ωB97M-V": 27.8, "PBE0-D3(BJ)": 30.7, "r²SCAN-D4": 25.4, "LC-ωPBE-D3(BJ)": 33.1, "CCSD(T)": 31.5, "ωB97M-V in C-PCM": 18.6}, "energy_without_thermal_terms_by_ωB97M-V_kJ_per_mol": -4.7, "centre": "Si1", "centre's_charge": 0.41, "centre's_neighbours": [{"atoms": "Si1–Si2", "group": "SiH₃, which leaves", "length_ang": 2.334, "bond_order": 1.01, "charge": 0.4}, {"atoms": "Si1–O3", "group": "OH", "length_ang": 2.924, "bond_order": 0.07, "charge": -1.23, "hydrogen_bonds_accepted": 0, "angle_from_the_leaving_atom": 68}, {"atoms": "Si1–H4", "group": "H", "length_ang": 1.501, "bond_order": 0.91, "charge": -0.18, "angle_from_the_leaving_atom": 109}, {"atoms": "Si1–H5", "group": "H", "length_ang": 1.484, "bond_order": 0.96, "charge": -0.14, "angle_from_the_leaving_atom": 113}, {"atoms": "Si1–H6", "group": "H", "length_ang": 1.484, "bond_order": 0.96, "charge": -0.14, "angle_from_the_leaving_atom": 113}]}, {"point": "intermediate 1", "what": "an adduct", "molecules": "Si₂H₇O⁻", "free_energy_at_25_C_kJ_per_mol": {"ωB97M-V": -18.2, "PBE0-D3(BJ)": -19.4, "r²SCAN-D4": -21.8, "LC-ωPBE-D3(BJ)": -6.9, "CCSD(T)": -11.7, "ωB97M-V in C-PCM": -48.2}, "energy_without_thermal_terms_by_ωB97M-V_kJ_per_mol": -50.7, "centre": "Si1", "centre's_charge": 0.73, "centre's_neighbours": [{"atoms": "Si1–Si2", "group": "SiH₃, which leaves", "length_ang": 2.565, "bond_order": 0.74, "charge": 0.11}, {"atoms": "Si1–O3", "group": "OH", "length_ang": 1.802, "bond_order": 0.46, "charge": -1.01, "hydrogen_bonds_accepted": 0, "angle_from_the_leaving_atom": 177}, {"atoms": "Si1–H4", "group": "H", "length_ang": 1.501, "bond_order": 0.87, "charge": -0.22, "angle_from_the_leaving_atom": 87}, {"atoms": "Si1–H5", "group": "H", "length_ang": 1.5, "bond_order": 0.87, "charge": -0.22, "angle_from_the_leaving_atom": 87}, {"atoms": "Si1–H6", "group": "H", "length_ang": 1.497, "bond_order": 0.87, "charge": -0.21, "angle_from_the_leaving_atom": 88}]}, {"point": "held point 1", "what": "No lower saddle was found for this part, in which Si1–Si2 breaks. In its place this is the structure relaxed with Si1–Si2 held apart, from which DFT falls to the bonded side when it's let go.", "force_left_on_that_bond_eV_per_ang": 0.08, "free_energy_at_25_C_kJ_per_mol": {"ωB97M-V": -18.9, "PBE0-D3(BJ)": -7.5, "r²SCAN-D4": -12.5, "LC-ωPBE-D3(BJ)": 4.8, "CCSD(T)": -12.6, "ωB97M-V in C-PCM": -51.0}, "energy_without_thermal_terms_by_ωB97M-V_kJ_per_mol": -43.3, "note": "By ωB97M-V, with the thermal terms, it lies under a neighbouring minimum, and so is no barrier from that side.", "centre": "Si1", "centre's_charge": 1.01, "centre's_neighbours": [{"atoms": "Si1–Si2", "group": "SiH₃, which leaves", "length_ang": 3.817, "bond_order": 0.09, "charge": -0.38}, {"atoms": "Si1–O3", "group": "OH", "length_ang": 1.672, "bond_order": 0.72, "charge": -0.92, "hydrogen_bonds_accepted": 0, "angle_from_the_leaving_atom": 171}, {"atoms": "Si1–H4", "group": "H", "length_ang": 1.477, "bond_order": 0.93, "charge": -0.17, "angle_from_the_leaving_atom": 78}, {"atoms": "Si1–H5", "group": "H", "length_ang": 1.483, "bond_order": 0.9, "charge": -0.19, "angle_from_the_leaving_atom": 61}, {"atoms": "Si1–H6", "group": "H", "length_ang": 1.482, "bond_order": 0.91, "charge": -0.19, "angle_from_the_leaving_atom": 77}]}, {"point": "intermediate 2", "what": "an intermediate with the bond broken and a new group on the centre", "molecules": "SiH₄O + SiH₃⁻", "free_energy_at_25_C_kJ_per_mol": {"ωB97M-V": -35.3, "PBE0-D3(BJ)": -30.6, "r²SCAN-D4": -36.9, "LC-ωPBE-D3(BJ)": -14.9, "CCSD(T)": -28.7, "ωB97M-V in C-PCM": -68.6}, "energy_without_thermal_terms_by_ωB97M-V_kJ_per_mol": -60.7, "centre": "Si1", "centre's_charge": 1.02, "centre's_neighbours": [{"atoms": "Si1–Si2", "group": "SiH₃, which leaves", "length_ang": 4.175, "bond_order": 0, "charge": -0.28}, {"atoms": "Si1–O3", "group": "OH", "length_ang": 1.65, "bond_order": 0.78, "charge": -0.95, "hydrogen_bonds_accepted": 0, "angle_from_the_leaving_atom": 47}, {"atoms": "Si1–H4", "group": "H", "length_ang": 1.488, "bond_order": 0.9, "charge": -0.2, "angle_from_the_leaving_atom": 86}, {"atoms": "Si1–H5", "group": "H", "length_ang": 1.483, "bond_order": 0.93, "charge": -0.17, "angle_from_the_leaving_atom": 154}, {"atoms": "Si1–H6", "group": "H", "length_ang": 1.488, "bond_order": 0.9, "charge": -0.2, "angle_from_the_leaving_atom": 86}], "imaginary_modes_counted_as_real_per_cm": ["49i"]}, {"point": "saddle 2", "what": "Between the two ends of its descents, H10 moves from O3 to Si2.", "unstable_mode_per_cm": "1169i", "that_mode_mostly_changes": ["O3–H10", "Si2–H10"], "free_energy_at_25_C_kJ_per_mol": {"ωB97M-V": -25.1, "PBE0-D3(BJ)": -25.3, "r²SCAN-D4": -38.4, "LC-ωPBE-D3(BJ)": -9.5, "CCSD(T)": -17.1, "ωB97M-V in C-PCM": -54.7}, "energy_without_thermal_terms_by_ωB97M-V_kJ_per_mol": -42.0, "centre": "Si1", "centre's_charge": 1.01, "centre's_neighbours": [{"atoms": "Si1–Si2", "group": "SiH₃, which leaves", "length_ang": 4.051, "bond_order": 0, "charge": 0.0}, {"atoms": "Si1–O3", "group": "OH", "length_ang": 1.625, "bond_order": 0.87, "charge": -1.06, "hydrogen_bonds_accepted": 0, "angle_from_the_leaving_atom": 43}, {"atoms": "Si1–H4", "group": "H", "length_ang": 1.495, "bond_order": 0.89, "charge": -0.21, "angle_from_the_leaving_atom": 68}, {"atoms": "Si1–H5", "group": "H", "length_ang": 1.494, "bond_order": 0.89, "charge": -0.21, "angle_from_the_leaving_atom": 126}, {"atoms": "Si1–H6", "group": "H", "length_ang": 1.494, "bond_order": 0.89, "charge": -0.21, "angle_from_the_leaving_atom": 127}], "other_changing_bonds": [{"atoms": "Si2–H10", "length_ang": 1.834, "bond_order": 0.55}, {"atoms": "O3–H10", "length_ang": 1.239, "bond_order": 0.39}]}, {"point": "the products' complex", "molecules": "SiH₃O⁻ + SiH₄", "free_energy_at_25_C_kJ_per_mol": {"ωB97M-V": -102.2, "PBE0-D3(BJ)": -82.9, "r²SCAN-D4": -98.8, "LC-ωPBE-D3(BJ)": -87.1, "CCSD(T)": -97.3, "ωB97M-V in C-PCM": -118.7}, "energy_without_thermal_terms_by_ωB97M-V_kJ_per_mol": -127.7, "centre": "Si1", "centre's_charge": 1.01, "centre's_neighbours": [{"atoms": "Si1–Si2", "group": "SiH₄, which leaves", "length_ang": 3.996, "bond_order": 0, "charge": 0.57}, {"atoms": "Si1–O3", "group": "O", "length_ang": 1.593, "bond_order": 1.03, "charge": -1.26, "hydrogen_bonds_accepted": 0}, {"atoms": "Si1–H4", "group": "H", "length_ang": 1.507, "bond_order": 0.84, "charge": -0.25}, {"atoms": "Si1–H5", "group": "H", "length_ang": 1.507, "bond_order": 0.85, "charge": -0.25}, {"atoms": "Si1–H6", "group": "H", "length_ang": 1.508, "bond_order": 0.85, "charge": -0.24}]}], "barrier": {"at_25_C_kJ_per_mol": {"ωB97M-V": 27.8, "PBE0-D3(BJ)": 30.7, "r²SCAN-D4": 25.4, "LC-ωPBE-D3(BJ)": 33.1, "CCSD(T)": 31.5, "ωB97M-V in C-PCM": 18.6}, "range_over_the_methods_kJ_per_mol": 14.5, "that_range_as_percent_of_ωB97M-V's_barrier": 52, "by_ωB97M-V_it_runs": "from the separate reactants to saddle 1", "its_parts_by_ωB97M-V_kJ_per_mol": {"energy_in_a_vacuum": -101.5, "the_continuum": 96.8, "zero_point_energy": 6.3, "thermal_enthalpy": -1.1, "minus_T_times_entropy": 27.3}, "the_same_rise_by_the_structures'_B3LYP-D4_kJ_per_mol": 30.5}, "rates": [{"celsius": 25, "barrier_by_ωB97M-V_kJ_per_mol": 27.8, "log10_of_the_rate_per_second_with_1_mol_per_L_of_etchant": {"ωB97M-V": 7.9, "PBE0-D3(BJ)": 7.4, "r²SCAN-D4": 8.3, "LC-ωPBE-D3(BJ)": 7.0, "CCSD(T)": 7.3, "ωB97M-V in C-PCM": 9.5}, "log10_of_the_dilute_rate_constant_from_the_separate_reactants_by_ωB97M-V_L_per_mol_s": 7.9}, {"celsius": 80, "barrier_by_ωB97M-V_kJ_per_mol": 32.9, "log10_of_the_rate_per_second_with_1_mol_per_L_of_etchant": {"ωB97M-V": 8.0, "PBE0-D3(BJ)": 7.6, "r²SCAN-D4": 8.4, "LC-ωPBE-D3(BJ)": 7.2, "CCSD(T)": 7.4, "ωB97M-V in C-PCM": 9.4}}], "net_reaction": {"about": "That bond's reaction with the neutral reagent, between separate molecules in the continuum with no explicit water, each at 1 mol/L but for water, which is pure. Against eight measured equilibria, ωB97M-V's net reactions are 28 kJ/mol (109%) too favourable for the four in which HF replaces a borate's OH, and 6 (47%) off on average for the rest.", "smiles": "O + [SiH3][SiH3] >> O[SiH3] + [SiH4]", "free_energy_at_25_C_kJ_per_mol": {"ωB97M-V": -83.8, "PBE0-D3(BJ)": -62.8, "r²SCAN-D4": -75.6, "LC-ωPBE-D3(BJ)": -70.0, "CCSD(T)": -78.4, "ωB97M-V in C-PCM": -87.9}, "energy_without_thermal_terms_by_ωB97M-V_kJ_per_mol": -70.2}, "starts_in_the_search": 17869, "doubts": ["Some of these results are doubtful; see the notes after them."], "series": ["Si–SiH₃, with H or SiH₃ on the centre, in which what changes is the number of SiH₃ groups on the centre", "Si–SiH₃, with H or OH on the centre, in which what changes is the number of OH groups on the centre", "Si–SiH₃, with H or F on the centre, in which what changes is the number of F groups on the centre", "MH₃–M′H₃, in which what changes is the elements M and M′", "Si–SiH₃, with H or NH₂ on the centre, in which what changes is the number of NH₂ groups on the centre", "SiH₃–SiH₃ with each etchant"], "structures_ang": {"the separate cluster": ["Si 0.959 0.636 -0.232", "Si -0.959 -0.636 0.233", "H 0.786 1.385 -1.506", "H 1.211 1.614 0.860", "H 2.148 -0.247 -0.360", "H -1.225 -1.594 -0.873", "H -0.777 -1.407 1.492", "H -2.143 0.249 0.387"], "the reactants' complex": ["Si 1.040 -0.866 -0.230", "Si -0.805 0.321 -1.062", "O -0.194 1.037 3.000", "H 1.680 -1.631 -1.334", "H 0.617 -1.826 0.822", "H 2.048 0.063 0.343", "H -1.780 -0.615 -1.681", "H -1.493 1.067 0.025", "H -0.364 1.294 -2.096", "H -0.747 1.158 2.215"], "saddle 1": ["Si -0.341 -1.252 0.215", "Si 0.718 0.526 -0.863", "O -0.606 1.234 1.729", "H -0.117 -2.507 -0.578", "H 0.214 -1.538 1.561", "H -1.816 -1.093 0.277", "H 1.274 0.074 -2.179", "H -0.211 1.640 -1.182", "H 1.878 1.044 -0.093", "H -0.994 1.870 1.112"], "intermediate 1": ["Si -0.436 -0.437 -0.595", "Si 0.659 0.946 1.267", "O -1.285 -1.388 -1.867", "H 0.284 -1.622 -0.021", "H 0.326 0.414 -1.568", "H -1.765 -0.004 -0.062", "H 0.373 2.435 1.306", "H 0.343 0.562 2.699", "H 2.175 0.947 1.302", "H -0.674 -1.852 -2.461"], "held point 1": ["Si -1.190 0.363 0.806", "Si 1.699 -0.070 -1.651", "O -2.439 0.290 1.916", "H -1.873 0.501 -0.497", "H -0.384 -0.880 0.865", "H -0.330 1.536 1.091", "H 2.774 0.086 -2.739", "H 2.674 -0.546 -0.564", "H 1.276 -1.482 -2.081", "H -2.207 0.201 2.854"], "intermediate 2": ["Si 1.434 1.364 0.680", "Si -1.432 -1.355 -0.674", "O 1.525 -0.058 -0.153", "H 0.649 2.391 -0.057", "H 2.822 1.853 0.858", "H 0.808 1.187 2.018", "H -2.393 -0.647 -1.627", "H -1.643 -2.768 -1.213", "H -2.391 -1.463 0.510", "H 0.622 -0.504 -0.341"], "saddle 2": ["Si -0.512 -1.828 0.755", "Si 0.496 1.811 -0.711", "O -0.464 -0.300 1.306", "H -0.058 -1.908 -0.667", "H -1.886 -2.413 0.803", "H 0.364 -2.749 1.540", "H -0.221 1.847 -2.044", "H 1.936 1.714 -1.168", "H 0.423 3.269 -0.311", "H -0.078 0.557 0.498"], "the products' complex": ["Si -0.974 1.651 0.568", "Si 0.957 -1.640 -0.619", "O -1.385 1.809 -0.963", "H -0.900 0.225 1.051", "H 0.374 2.225 0.918", "H -1.921 2.313 1.536", "H -0.427 -1.734 -1.141", "H 0.986 -2.038 0.809", "H 1.833 -2.557 -1.394", "H 1.459 -0.253 -0.764"]}, "notes_on_the_results": {"doubts": ["For saddle 1: the surface is so flat that the vibrations don't confirm it as a saddle."]}, "run_times": ["search by a learned potential (OrbMol-v2) plus a model of solvation (10 atoms): 661 s on 16 vCPUs (AMD EPYC).", "convergence of saddles, with the descents to their ends, by B3LYP-D4 in C-PCM water, in PySCF, 3 runs (10 atoms): 184 to 263 s each on 4 vCPUs (Intel Xeon).", "relaxation of the lowest candidates by B3LYP-D4 in C-PCM water, in PySCF, 9 runs (2 to 10 atoms): 13 to 167 s each on 4 vCPUs (AMD EPYC, Intel Xeon).", "vibrations by B3LYP-D4 in C-PCM water, in PySCF, 12 runs (2 to 10 atoms): 4 to 155 s each on 4 vCPUs (AMD EPYC, Intel Xeon).", "search by a learned potential (OrbMol-v2) plus a model of solvation, 5 runs (2 to 8 atoms): 10 to 21 s each on 4 vCPUs (AMD EPYC).", "def2-TZVPD single points in PySCF, in four functionals in SMD water, and in ωB97M-V also in C-PCM and a vacuum, 12 runs (2 to 10 atoms): 11 to 129 s each on 4 vCPUs (AMD EPYC, Intel Xeon)."]}